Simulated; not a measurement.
{"formula": "Zr3NiIr2Ga3", "space_group": "P-62m", "property": "plasma frequency and Fermi velocity", "method": {"name": "r²SCAN", "program": "The DFT code and BoltzTraP2 26.3.1", "known_error": "In our tests on 28 metals, its plasma frequencies missed the measured ones by 13% in the median and were mostly too high, most of all in the magnets Fe and FeSn, at 1.7 and 2.6 times the measured."}, "notes": ["BoltzTraP2 interpolated the bands from 315 irreducible k-points. The sums over the Fermi surface are at 300 K, without spin–orbit coupling. The plasma frequency is Drude's, unscreened. All electrons are taken to have one mean free path λ, which isn't calculated. Correlations that make electrons heavier are left out."], "caution": "Some of these results are doubtful; see the notes after them.", "structure": {"cell": {"a": 7.26, "c": 3.271}, "sites": [["Zr", "3f", 0.3911, 0, 0], ["Ni", "1a", 0, 0, 0], ["Ir", "2d", "1/3", "2/3", 0.5], ["Ga", "3g", 0.7395, 0, 0.5]], "relaxed_in": "r²SCAN", "starting_structure": "a calculated one from the Open Quantum Materials Database"}, "values": {"plasma_frequency_eV": 1.95, "rms_fermi_velocity_1e5_m_per_s": 2.54, "resistivity_times_mean_free_path_1e-16_ohm_m2": 39.0, "lowest_plasma_frequency_eV": 0.93, "highest_plasma_frequency_eV": 3.11, "resistivity_times_mean_free_path_along_best_axis_1e-16_ohm_m2": 17.1, "resistivity_times_mean_free_path_along_worst_axis_1e-16_ohm_m2": 109}, "ground_state": {"method": "r²SCAN", "program": "dft", "energy_above_hull_meV_per_atom": 0, "magnetic_order": "none"}, "notes_on_the_results": {"notes": ["The plasma frequency is 0.93 eV in the ab plane and 3.11 along c, with a root mean square of 1.95. On their own k-mesh, these sums have 0.38 states per eV and atom at the Fermi level.", "The resistivity times λ is 109 × 10⁻¹⁶ Ω m² in the ab plane and 17.1 along c, with a harmonic mean of 39.0.", "Its free electrons move almost only along one direction. Such a metal often opens a gap by a Peierls distortion, which needs a larger cell or less symmetry than the relaxation allows."]}, "run_times": {"this_property": ["r²SCAN single point with band energies, 2 runs (9 atoms, 432 k-points): 24 s (bands at 64 k-points) and 31 s (bands at 132 k-points) on 4 vCPUs (AMD EPYC).", "r²SCAN single point with band energies, 3 runs (9 atoms, 432 k-points): from 15 s (bands at 315 k-points) to 22 s (bands at 320 k-points) on 16 vCPUs (AMD EPYC), summing to 58 s.", "BoltzTraP2, band interpolation and Boltzmann transport, 3 runs (9 atoms, 5 bands): from 4 s (64 irreducible k-points) to 4 s (315 irreducible k-points) on 4 vCPUs, summing to 12 s.", "Together these used 20 vCPU-minutes."]}}